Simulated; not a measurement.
{"formula": "PbSiSe3", "space_group": "C2/m", "property": "Bader charges", "method": {"name": "r²SCAN+rVV10, with Bader's analysis of the density", "program": "our DFT code", "known_error": "In our tests on over 100 crystals, our DFT code's and VASP's mean charges of an element differed by 0.01 e in the median, and by about 0.3 e at most, in perchlorates, where our DFT code's match a calculation with all the electrons."}, "notes": ["A Bader charge is not an oxidation state: in a salt it's usually smaller, and in an alloy it also counts how the atoms share the space.", "Our own script averages the atoms' charges, and gives any maximum of the density on a bond between two like atoms of a non-metal or metalloid to those atoms.", "The values leave out spin–orbit coupling.", "The remaining notes are on the crystal's structure and ground state.", "Without spin–orbit coupling, the gap in r²SCAN+rVV10 of a compound of Pb, Bi or Po can be far wider than the real one, as it is in PbTe and Bi₂Te₃.", "With spin–orbit coupling a gap in r²SCAN+rVV10 is usually too narrow, so it needn't be nearer the real one than the gap without."], "values": {"mean_charges_e": {"Pb": 0.97, "Si": 2.22, "Se": -1.07}, "mean_basin_volumes_Å3": {"Pb": 29.1, "Si": 8.2, "Se": 33.6}}, "structure": {"cell": {"a": 11.252, "b": 9.204, "c": 5.339, "beta": 93.25}, "sites": [["Pb", "4i", 0.189, 0, 0.8747], ["Si", "4g", 0, 0.3308, 0], ["Se", "4i", 0.3965, 0, 0.2334], ["Se", "8j", 0.1256, 0.2076, 0.2546]], "relaxed_in": "r²SCAN+rVV10", "starting_structure": "a calculated one from the Alexandria database"}, "ground_state": {"method": "r²SCAN+rVV10", "program": "our DFT code", "energy_above_hull_meV_per_atom": 28, "magnetic_order": "none"}, "run_times": {"this_property": ["Our DFT code, r²SCAN+rVV10 single point with Bader charges (10 atoms, 147 k-points): 9 s on 16 vCPUs (Intel Xeon)."]}}